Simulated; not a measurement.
{"formula": "Zn5Te4S", "space_group": "Imm2", "property": "point defect", "of": {"defect": "Te on Zn's site", "site": ["Zn", "2a", 0, 0, 0]}, "method": {"name": "r²SCAN+rVV10 supercell at one k-point, searched from several starting structures in PBEsol, corrected for its size, and set against HSE06's band edges", "program": "VASP 6.6.1, with our DFT code for the band edges and the permittivity, and pydefect 0.10.1 for the correction"}, "notes": ["Charges from +4 to −2 were calculated, in a supercell of 50 atoms whose images lie 10.3 Å apart. There, at one mean-value k-point, away from Γ, VASP relaxed 32 defect structures with PBEsol, and then, with r²SCAN+rVV10, the best at each charge that the defect held. A relaxation stops, often at its first step in the second functional, once it is predicted to gain under 4 meV more in the first or 8 meV in the second, and that gain is counted. One that runs out of steps may have up to 50 meV left. The size correction (after Kumagai and Oba) uses a static permittivity of 10.1 to 10.5 by axis. Of three sites it is on the one that is lowest at a charge of +4, by 0.26 and 0.35 eV in PBEsol. Its other charges were started only there, and on another site its levels may differ.", "The remaining notes are on the crystal's structure and ground state.", "The gap in r²SCAN+rVV10 is typically 20 to 30% too narrow, by our tests.", "With spin–orbit coupling a gap in r²SCAN+rVV10 is usually too narrow, so it needn't be nearer the real one than the gap without."], "values": {"host_band_gap_eV": 1.97, "stable_charges": [1, 0, -1, -2], "transition_levels": [{"charges": "+1/0", "above_valence_band_eV": 0.17, "below_conduction_band_eV": 1.8}, {"charges": "0/-1", "above_valence_band_eV": 1.28, "below_conduction_band_eV": 0.69}, {"charges": "-1/-2", "above_valence_band_eV": 1.38, "below_conduction_band_eV": 0.59}], "formation_energy_with_fermi_level_at_valence_band_top_eV": {"+2": 1.41, "+1": 1.23, "0": 1.4, "-1": 2.68, "-2": 4.06}, "formation_energy_with_fermi_level_in_mid_gap_eV": 1.4, "growth_for_these_energies": {"favours_the_defect": "most", "chemical_potentials_from_elements_at_0_K_eV": {"Te": 0.0, "Zn": -1.07}, "in_equilibrium_with": ["the phases into which the crystal would decompose, in its place", "elemental Te", "solid ZnTe from the Materials Project"]}, "opposite_growth": {"chemical_potentials_from_elements_at_0_K_eV": {"Te": -1.07, "Zn": 0.0}, "in_equilibrium_with": ["the phases into which the crystal would decompose, in its place", "elemental Zn", "solid ZnTe from the Materials Project"], "adds_to_formation_energy_eV": 2.14}, "unpaired_electrons": {"+1": 1, "0": 0, "-1": 1, "-2": 0}, "capture_of_a_carrier": {"charge_before": -1, "captures": "hole", "zero_phonon_line_eV": 1.28, "relaxation_energy_eV": 0.63, "mean_phonon_energy_meV": 12, "huang_rhys_factor": 52.1, "classical_barrier_to_nonradiative_capture_eV": 0.17, "emission_peak_if_radiative_eV": 0.66, "emission_width_at_300_K_eV": 0.43}}, "structure": {"cell": {"a": 4.204, "b": 21.059, "c": 5.909}, "sites": [["Zn", "2a", 0, 0, 0], ["Zn", "4d", 0, 0.2007, 0.0522], ["Zn", "4d", 0, 0.4113, 0.0535], ["Te", "4d", 0, 0.0953, 0.2894], ["Te", "4d", 0, 0.3048, 0.2916], ["S", "2b", 0, 0.5, 0.2928]], "relaxed_in": "r²SCAN+rVV10", "starting_structure": "a calculated one, made by putting other elements into a structure from the Materials Project or the Crystallography Open Database and relaxing it with the learned potential PET-OMat"}, "ground_state": {"method": "r²SCAN+rVV10", "program": "our DFT code", "energy_above_hull_meV_per_atom": 30, "magnetic_order": "none"}, "notes_on_the_results": {"notes": ["Aligned by the mean electrostatic potential, HSE06's valence-band top lies 0.25 eV below r²SCAN+rVV10's, and its conduction-band bottom 0.25 eV above r²SCAN+rVV10's, whose gap is 1.46 eV with the supercell's settings. These values leave out spin–orbit coupling, which narrows the ground state's gap by 0.16 eV. Unless it is said below, a deep level stays put while those edges move, so its depth changes by that edge's shift.", "At a charge of +1, with one unpaired electron and 81% of the atoms' spin on two Te, it has 2 S at 2.68 Å and 2 Te at 2.84 to 3.29 Å, where Zn had 2 S at 2.43 Å and 2 Te at 2.64 Å, and lies 0.6 Å off the site. At a charge of 0, it has 1 S at 2.70 Å and 2 Te at 2.86 Å, where Zn had 2 S at 2.43 Å and 2 Te at 2.64 Å (of which 1 S is now 3.62 Å away), and lies 0.9 Å off the site, and one S atom has moved 0.7 Å away from the defect's site. At a charge of −1, with one unpaired electron and 74% of the atoms' spin on two Te, it has 1 S at 2.61 Å and 2 Te at 2.90 to 3.23 Å, where Zn had 2 S at 2.43 Å and 2 Te at 2.64 Å (of which 1 S is now 3.63 Å away), and lies 1.1 Å off the site, and one S atom has moved 1.0 Å away from the defect's site. At a charge of −2, it has 1 S at 2.47 Å, 1 Zn at 2.58 Å and 1 Te at 3.16 Å, where Zn had 2 S at 2.43 Å and 2 Te at 2.64 Å (of which 1 Te is now 3.56 Å away and 1 S is now 3.72 Å away), and lies 1.5 Å off the site, and one S atom has moved 1.4 Å away from the defect's site.", "These energies put the crystal 30 meV per atom above its competing phases of other formulas, which is within the functional's error, so it is taken as level with them, which narrows the chemical potentials' range or fixes them.", "At a charge of −1 the defect can capture a hole from the valence-band top, which frees 1.28 eV. The atoms then move, by 8.6 amu^½ Å in mass-weighted distance, and give 0.63 eV to phonons, so the emission peaks at 0.66 eV. Of that relaxation, 0.06 eV is the correction for the cell's size, mostly for the ions' polarisation beyond it. The motion and its forces are only those within the cell. By the forces that set off that motion, the phonons' mean energy is 12 meV, and so the Huang–Rhys factor is 52. That makes the band 0.20 eV wide at half its height in the cold, and 0.43 eV at 300 K. The two states' parabolas cross 0.17 eV up, which is the classical barrier to capture without light. Any error in HSE06's gap passes into these energies. Stiff modes rule the phonons' mean energy, so the Huang–Rhys factor is a lower bound. In our tests in GaN, this method's emission peaks were 0.15 to 0.9 eV too low.", "At a charge of +2, where it isn't stable, the last carriers may be the band's own, which only so small a cell holds near the defect. The level (+1/0) lies inside r²SCAN's own valence band, and would leave the gap if it moved with that edge to HSE06's. The charge −1 is stable by only 0.05 eV, which is within this method's error, so it may not be stable at all. Only the nearest neighbours are listed, so longer bonds may be left out."], "on_the_method": {"known_error": "This sort of defect wasn't checked systematically, but donors' levels deeper than 0.1 eV were 0.4 eV from measured ones on average, and anion vacancies' 0.6 eV; formation energies were 0.5 eV off for Schottky and Frenkel pairs, nearly all in halides, and a like calculation of neutral oxygen vacancies was 0.8 eV off."}}, "run_times": {"this_property": ["Our DFT code, r²SCAN single point, 2 runs (10 atoms): 11 s (40 k-points) and 23 s (200 k-points) on 4 vCPUs (AMD EPYC).", "Our DFT code, r²SCAN single point with band energies, 3 runs (10 atoms): from 10 s (40 k-points, bands at 8 k-points) to 23 s (40 k-points, bands at 60 k-points) on 4 vCPUs, summing to 46 s.", "Our DFT code, HSE06 single point with band energies (10 atoms, 48 k-points, bands at 1 k-point): 91 s on 16 vCPUs (AMD EPYC).", "Our DFT code, r²SCAN DFPT Γ-point phonons, permittivity and Born charges with their ground state (10 atoms, 64 k-points, 432-point k-mesh for the density and further k-points of its own for the field's response): 7.2 min on 4 vCPUs (Intel Xeon Platinum 8488C).", "pydefect, finite-size charge corrections, 30 runs: 2 to 3 s each on 4 vCPUs, summing to 62 s.", "Its runs, timed or not, include those on the perfect crystal, and any on an element, but not those behind its hull of competing phases."]}}